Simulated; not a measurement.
{"formula": "Mn2P5O16", "space_group": "P2/c", "property": "orbital make-up of the electronic states", "method": {"name": "r²SCAN+U (U = 1.7 eV on Mn), with Löwdin's projections of the states", "program": "our DFT code", "known_error": "In our tests on eleven compounds of Cr to Ni, VASP's U, which acts on other orbitals than our DFT code's, gave the d states 1 to 9 points more of the valence edge, in one made the lowest empty state another band's, and moved the d states' centre up by up to 0.4 eV and the anion's p down by up to 0.6 in the five where those were compared, while another choice of orbitals often changes a share by 10 to 60% of itself."}, "notes": ["Our DFT code projects the states on free atoms' orbitals, made orthogonal by Löwdin's method, and our own script averages over energy, so counts and shares are approximate.", "A shell's centre is the mean energy of the middle 80% of its filled states, over all its element's atoms, and its marks are the means around their 10% and 90% points. Its count includes its share of the bonds, so a formally empty shell has one too.", "What a shell has below the lowest energy that is counted, as in the 2s bands of N, O and F, is left out, so its count can be short.", "Energies are from the valence-band top, and states are counted down to −12 eV. A shell may have gaps between its marks, so its centre is a mean and needn't be a level. Weight in a distant band can pull a mark far out, and the centre too.", "The U lowers the filled states of the shell that it acts on and raises the empty ones, so these figures depend on its size.", "The shares of the highest filled and the lowest empty state are means over any states that are degenerate with them. Those within 0.3 eV can differ, since a flatter band nearby can outweigh that state.", "The rest of the states lies in shells that aren't named, such as most elements' outer s, or in no orbital, as between the atoms. Most metals' empty p shells aren't projected on, so their neighbours' counts and shares take in part of that weight.", "The remaining notes are on the crystal's structure and ground state.", "In our tests on oxides, the gap in r²SCAN with a U missed measured ones by 0.5 eV on average, and was about as often too wide as too narrow.", "r²SCAN+U can choose the wrong magnetic order, or give one to a crystal that really has none."], "caution": "The crystal's structure or ground state is in some doubt; see the notes after the results.", "structure": {"cell": {"a": 4.918, "b": 6.61, "c": 18.838, "beta": 90.14}, "sites": [["Mn", "4g", 0.2508, 0.1768, 0.4068], ["P", "2e", 0, 0.2518, 0.25], ["P", "4g", 0.2399, 0.1272, 0.5762], ["P", "4g", 0.2628, 0.4561, 0.1312], ["O", "4g", 0.0538, 0.0558, 0.9298], ["O", "4g", 0.0662, 0.3514, 0.0828], ["O", "4g", 0.1467, 0.131, 0.3048], ["O", "4g", 0.2052, 0.4039, 0.2124], ["O", "4g", 0.2191, 0.3099, 0.6334], ["O", "4g", 0.3478, 0.2168, 0.5084], ["O", "4g", 0.4242, 0.0247, 0.1126], ["O", "4g", 0.44, 0.4193, 0.3827]], "relaxed_in": "r²SCAN+U (U = 1.7 eV on Mn)", "starting_structure": "a calculated one from the Materials Project"}, "values": {"filled_shells": {"Mn 3d": {"electrons_per_atom": 4.8, "centre_eV": -4.75, "lower_mark_eV": -7.4, "upper_mark_eV": -1.7}, "P 3p": {"electrons_per_atom": 1.0, "centre_eV": -6.72, "lower_mark_eV": -9.9, "upper_mark_eV": -3.3}, "O 2p": {"electrons_per_atom": 4.9, "centre_eV": -4.35, "lower_mark_eV": -8.0, "upper_mark_eV": -1.9}}, "shares_within_0.3_eV_of_the_valence_band_top_percent": {"Mn 3d": 49, "O 2p": 40, "P 3p": 2, "the rest": 9}, "shares_within_0.3_eV_of_the_conduction_band_bottom_percent": {"Mn 3d": 47, "O 2p": 45, "P 3p": 1, "the rest": 7}, "shares_of_the_highest_filled_state_percent": {"Mn 3d": 46, "O 2p": 45, "P 3p": 2, "the rest": 8}, "shares_of_the_lowest_empty_state_percent": {"Mn 3d": 48, "O 2p": 43, "P 3p": 2, "the rest": 7}, "other_spins_edge_below_the_valence_band_top_eV": 1.61, "other_spins_edge_above_the_conduction_band_bottom_eV": 2.43, "top_and_bottom_have_opposite_spins": false}, "ground_state": {"method": "r²SCAN+U", "program": "our DFT code", "energy_above_hull_meV_per_atom": 14, "magnetic_order": "ferromagnetic", "kind_of_order_is_decided_in_this_method": false}, "notes_on_the_results": {"notes": ["The remaining notes are on the crystal's structure and ground state.", "The magnetic order is undecided, since the lowest states are too close to rank with confidence.", "The gap depends on the order: in r²SCAN+U and on the same k-points, another state, with opposed spins and no net moment, has a gap that is 0.05 eV wider.", "The electrons with a U may settle in several states, and this is the lowest that a search found in this cell."]}, "run_times": {"this_property": ["Our DFT code, r²SCAN+U single point with density of states (46 atoms, 90 k-points, 297-point k-mesh for the density of states, spin-polarised): 6.1 min on 16 vCPUs (AMD EPYC)."]}}